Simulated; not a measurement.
{"material": "amorphous Ti₀.₆Tb₀.₄O₁.₈ on GaN", "family": "amorphous insulators on GaN and silicon carbide", "design": {"channel": "GaN", "host": "Ti", "guest": "Tb", "share": 0.4, "nitrogen": 0}, "what": "one cell of amorphous Ti₀.₆Tb₀.₄O₁.₈", "formula": "Tb14Ti21O63", "method": "Quenched from the melt with the learned potential PET-MAD, which also gave the vibrations, and relaxed with its cell in r²SCAN (our DFT code). The gap with vibrations is from one snapshot, so its difference from the gap at rest is noisy. A gap is at Γ. It passes over one filled level for every 20 anions, and up to as many empty ones that are spread over fewer than ten atoms. The optical permittivity is from r²SCAN in VASP.", "check_against_measurements": {"summary": "Barriers for holes were compared with 18 photoemission values from three groups, mostly of simple oxides on GaN. A change of insulator within one group's values was 0.63 eV off, against 1.03 eV for predicting no change, but among the metal oxides alone it was hardly better than predicting no change. Barriers for electrons failed the same check (1.6 eV off, no better than no change), and oxynitrides, the interface's own dipole and the other properties are unchecked.", "properties": {"barrier for holes": {"bar": "missed, with an error in a change of 0.63 eV, where 0.5 was allowed and predicting no change gives 1.03", "least_change_taken_as_resolved": "0.65 eV"}}, "failed": {"barrier for electrons": "an error in a change of 1.63 eV, against a bar of 0.50 and 1.60 for predicting no change"}}, "known_limit": "Against 12 measured cases on GaN and SiC, ten of this method's conduction edges were within about 0.8 eV, as often high as low. MgO's was about 3 eV too low, and that of an oxide of Al and Ti 1.5 eV too high. So a change in the barrier for electrons between insulators was no better than predicting none. Where our DFT code holds a lanthanide's 4f shell in the core, it uses pslibrary's PAW files with an added f projector. That projector was set by agreement with VASP, so a repeat in VASP isn't wholly independent.", "caveats": ["The learned potential treated Tb as Y. DFT has Tb with its 4f shell in the core, so the edges leave out any 4f levels.", "By our own rule, a cell is partly crystallised if its cations' strongest Bragg peak is over half a perfect crystal's. Glassy ones have 0.15 to 0.4 of it, and some lie between.", "The hybrid's gaps of these glasses can miss those of real films by about 2 eV either way. Silica's is 9.9 eV against a measured 8.9 (Afanas'ev and Stesmans, 2000), and MgO's barriers on GaN are 2.3 eV for holes and 0.1 for electrons, against a measured 1.2 and 2.8 (Supardan and colleagues, 2019)."], "quench_ps": 14.4, "partly_crystallised": false, "density_g_cm3": 5.413, "optical_permittivity_zz": 4.427, "gap_ev": {"r2scan": 3.464, "hse06": 4.681, "dielectric_dependent_pbe0": 5.307, "dielectric_dependent_pbe0_with_vibrations": 5.408}, "cations": {"Tb": {"anions_around": 7.0, "median_bond_angstrom": 2.352}, "Ti": {"anions_around": 5.238, "median_bond_angstrom": 1.917}}, "largest_force_left_ev_angstrom": 0.033, "structure_from_learned_potential": {"lattice_angstrom": [[10.859, 0.0, 0.0], [0.0, 10.859, 0.0], [0.0, 0.0, 10.859]], "sites_fractional": [["Tb", 0.7562, 0.3861, 0.2365], ["O", 0.0171, 0.6173, 0.998], ["O", 0.2633, 0.6002, 0.9178], ["O", 0.6158, 0.4414, 0.8614], ["Tb", 0.9059, 0.1883, 0.6889], ["Ti", 0.3379, 0.0178, 0.4889], ["Ti", 0.8565, 0.9417, 0.5088], ["Ti", 0.7936, 0.4312, 0.8289], ["O", 0.3068, 0.3663, 0.1977], ["O", 0.2319, 0.4145, 0.7295], ["O", 0.5256, 0.6736, 0.3929], ["Ti", 0.5104, 0.7804, 0.0058], ["O", 0.5924, 0.33, 0.527], ["O", 0.461, 0.1885, 0.0235], ["O", 0.9973, 0.0867, 0.8528], ["Ti", 0.5706, 0.4756, 0.4431], ["Ti", 0.9256, 0.7867, 0.7543], ["O", 0.9699, 0.8452, 0.9109], ["Tb", 0.1531, 0.767, 0.0029], ["Ti", 0.6122, 0.5238, 0.0206], ["O", 0.7395, 0.9435, 0.3721], ["O", 0.8213, 0.8018, 0.599], ["O", 0.1292, 0.2949, 0.346], ["O", 0.4901, 0.8251, 0.6272], ["Ti", 0.9896, 0.8929, 0.2477], ["Tb", 0.6021, 0.2213, 0.8841], ["O", 0.7157, 0.5769, 0.1658], ["O", 0.9934, 0.8586, 0.4129], ["Ti", 0.2509, 0.1978, 0.2601], ["Tb", 0.4238, 0.508, 0.7869], ["Tb", 0.6466, 0.9207, 0.7203], ["O", 0.5177, 0.9041, 0.2613], ["O", 0.6681, 0.1339, 0.2146], ["O", 0.7734, 0.0386, 0.6195], ["Tb", 0.05, 0.2268, 0.9892], ["Tb", 0.3365, 0.0365, 0.9965], ["O", 0.2339, 0.0715, 0.3774], ["Ti", 0.7998, 0.909, 0.9675], ["O", 0.2983, 0.7072, 0.6778], ["O", 0.1225, 0.169, 0.6668], ["Tb", 0.8864, 0.5207, 0.5386], ["O", 0.0376, 0.6684, 0.7085], ["O", 0.2277, 0.6107, 0.1684], ["O", 0.2827, 0.6295, 0.4273], ["O", 0.8409, 0.238, 0.3418], ["Ti", 0.2643, 0.2529, 0.7174], ["Ti", 0.1241, 0.0229, 0.7655], ["O", 0.8866, 0.748, 0.2], ["O", 0.2741, 0.97, 0.6459], ["O", 0.5497, 0.0995, 0.7246], ["O", 0.8777, 0.2401, 0.0967], ["O", 0.7964, 0.5139, 0.9816], ["Ti", 0.3577, 0.8524, 0.7386], ["O", 0.1971, 0.1346, 0.1165], ["Ti", 0.5898, 0.0337, 0.3251], ["Tb", 0.0849, 0.5095, 0.8335], ["O", 0.6654, 0.8361, 0.058], ["O", 0.8756, 0.9696, 0.1155], ["O", 0.7251, 0.0368, 0.9002], ["O", 0.2229, 0.906, 0.8624], ["O", 0.9571, 0.3511, 0.8432], ["O", 0.7452, 0.2833, 0.755], ["O", 0.3422, 0.195, 0.5692], ["O", 0.8329, 0.5483, 0.7258], ["O", 0.4714, 0.8966, 0.8652], ["Ti", 0.5076, 0.2098, 0.6079], ["O", 0.9658, 0.0833, 0.5135], ["Tb", 0.6731, 0.7531, 0.2553], ["Tb", 0.1314, 0.7546, 0.5368], ["O", 0.4367, 0.4467, 0.0168], ["Tb", 0.3518, 0.7585, 0.2572], ["O", 0.6305, 0.353, 0.0804], ["Ti", 0.4714, 0.3054, 0.1527], ["O", 0.4803, 0.5453, 0.5892], ["O", 0.5356, 0.6503, 0.904], ["O", 0.4229, 0.1722, 0.2578], ["Ti", 0.9884, 0.213, 0.4158], ["O", 0.7651, 0.8023, 0.8323], ["O", 0.1582, 0.3939, 0.9968], ["Ti", 0.2774, 0.4921, 0.0549], ["O", 0.9521, 0.3307, 0.5396], ["O", 0.1348, 0.8501, 0.19], ["O", 0.7302, 0.5129, 0.4156], ["O", 0.4436, 0.302, 0.7492], ["O", 0.3531, 0.8419, 0.0674], ["O", 0.3248, 0.8527, 0.4436], ["O", 0.0409, 0.5978, 0.4543], ["Tb", 0.1449, 0.4992, 0.3212], ["O", 0.0271, 0.907, 0.6734], ["O", 0.5433, 0.4038, 0.2947], ["Ti", 0.4177, 0.6911, 0.5237], ["O", 0.9505, 0.4856, 0.2195], ["O", 0.2415, 0.1532, 0.8587], ["Ti", 0.8953, 0.5988, 0.1119], ["O", 0.9899, 0.0719, 0.2795], ["O", 0.5093, 0.0658, 0.4755], ["Ti", 0.8421, 0.1189, 0.1996], ["O", 0.5057, 0.6693, 0.1371]]}, "structure_after_r2scan": {"lattice_angstrom": [[10.892, 0.155, -0.144], [0.155, 10.813, -0.438], [-0.144, -0.438, 11.06]], "sites_fractional": [["Tb", 0.7625, 0.3915, 0.2352], ["O", 0.0099, 0.6211, 0.9933], ["O", 0.2532, 0.5952, 0.9125], ["O", 0.6038, 0.4445, 0.8661], ["Tb", 0.9008, 0.1822, 0.6954], ["Ti", 0.3323, 0.0132, 0.4899], ["Ti", 0.876, 0.9244, 0.5122], ["Ti", 0.7801, 0.4332, 0.8281], ["O", 0.2955, 0.3627, 0.1949], ["O", 0.2241, 0.415, 0.7257], ["O", 0.5287, 0.6979, 0.3816], ["Ti", 0.5076, 0.7864, 0.0005], ["O", 0.5902, 0.3006, 0.5172], ["O", 0.466, 0.1899, 0.0288], ["O", 0.0083, 0.0977, 0.8557], ["Ti", 0.5773, 0.447, 0.4522], ["Ti", 0.9363, 0.7971, 0.751], ["O", 0.9726, 0.8604, 0.9135], ["Tb", 0.1478, 0.7727, 0.9935], ["Ti", 0.6059, 0.5306, 0.0288], ["O", 0.7764, 0.9142, 0.3818], ["O", 0.8577, 0.766, 0.5852], ["O", 0.1286, 0.2958, 0.3513], ["O", 0.4905, 0.8242, 0.6268], ["Ti", 0.9948, 0.8908, 0.2571], ["Tb", 0.595, 0.2311, 0.8856], ["O", 0.7202, 0.5794, 0.177], ["O", 0.0234, 0.8594, 0.4172], ["Ti", 0.2414, 0.1985, 0.2591], ["Tb", 0.4098, 0.5209, 0.7686], ["Tb", 0.6459, 0.9188, 0.7264], ["O", 0.5114, 0.9166, 0.248], ["O", 0.6742, 0.1275, 0.2481], ["O", 0.7941, 0.0062, 0.6444], ["Tb", 0.0291, 0.238, 0.0062], ["Tb", 0.3364, 0.0397, 0.9961], ["O", 0.2499, 0.0682, 0.3636], ["Ti", 0.8001, 0.9075, 0.9682], ["O", 0.308, 0.701, 0.6788], ["O", 0.1195, 0.1696, 0.6695], ["Tb", 0.8872, 0.5486, 0.5474], ["O", 0.0468, 0.6708, 0.7188], ["O", 0.2256, 0.6117, 0.1622], ["O", 0.2909, 0.6253, 0.4162], ["O", 0.8566, 0.2565, 0.3473], ["Ti", 0.2614, 0.2519, 0.719], ["Ti", 0.1337, 0.0292, 0.7665], ["O", 0.8944, 0.7447, 0.2043], ["O", 0.2735, 0.9635, 0.6448], ["O", 0.5496, 0.0989, 0.7226], ["O", 0.8608, 0.2288, 0.1094], ["O", 0.7784, 0.535, 0.9778], ["Ti", 0.3599, 0.8525, 0.7382], ["O", 0.1868, 0.1362, 0.1128], ["Ti", 0.5398, 0.0689, 0.3095], ["Tb", 0.0622, 0.4997, 0.8265], ["O", 0.6687, 0.8326, 0.0487], ["O", 0.868, 0.9618, 0.1265], ["O", 0.7225, 0.0365, 0.9083], ["O", 0.2244, 0.907, 0.8585], ["O", 0.9324, 0.3486, 0.8641], ["O", 0.7313, 0.282, 0.7492], ["O", 0.3356, 0.188, 0.5738], ["O", 0.8499, 0.5352, 0.7366], ["O", 0.4725, 0.9042, 0.8686], ["Ti", 0.5034, 0.2036, 0.6123], ["O", 0.9469, 0.0906, 0.5121], ["Tb", 0.6785, 0.7737, 0.2499], ["Tb", 0.1409, 0.7463, 0.5423], ["O", 0.4296, 0.4484, 0.0295], ["Tb", 0.3509, 0.7628, 0.2475], ["O", 0.6277, 0.3625, 0.0796], ["Ti", 0.4639, 0.3208, 0.1479], ["O", 0.4889, 0.5446, 0.5727], ["O", 0.5178, 0.6545, 0.8959], ["O", 0.4198, 0.1759, 0.2513], ["Ti", 0.9903, 0.2248, 0.4374], ["O", 0.7748, 0.8005, 0.8225], ["O", 0.1528, 0.3882, 0.981], ["Ti", 0.2663, 0.4952, 0.0407], ["O", 0.9568, 0.3397, 0.5629], ["O", 0.1359, 0.8501, 0.1869], ["O", 0.7312, 0.4929, 0.4296], ["O", 0.4422, 0.3092, 0.7447], ["O", 0.3496, 0.8431, 0.0607], ["O", 0.3241, 0.8471, 0.4424], ["O", 0.0491, 0.5874, 0.4568], ["Tb", 0.1497, 0.4983, 0.3099], ["O", 0.0344, 0.9101, 0.6728], ["O", 0.542, 0.3964, 0.2942], ["Ti", 0.429, 0.6949, 0.5045], ["O", 0.9584, 0.4761, 0.1952], ["O", 0.2627, 0.1477, 0.8473], ["Ti", 0.8951, 0.5987, 0.1071], ["O", 0.9955, 0.0692, 0.2863], ["O", 0.4993, 0.0573, 0.4743], ["Ti", 0.8445, 0.1147, 0.2162], ["O", 0.5129, 0.6738, 0.1261]]}, "run_times": ["r²SCAN and HSE06 on the channel's crystal in our DFT code (4 atoms): 11 s on 16 vCPUs (Intel Xeon).", "melt, quench and vibrations of the glass with PET-MAD, 6 runs (98 atoms): 2,085 to 2,365 s each on 4 vCPUs (AMD EPYC).", "r²SCAN relaxation of the glass in our DFT code, 6 runs (98 atoms): 110 to 521 s each on 16 vCPUs (AMD EPYC, Intel Xeon).", "levels of the glass in our DFT code, once with HSE06 and twice with dielectric-dependent PBE0, 6 runs (98 atoms): 219 to 518 s each on 16 vCPUs (AMD EPYC, Intel Xeon).", "melt and quench of the insulator on the channel with PET-MAD, 10 runs (289 atoms): 885 to 2,117 s each on 16 vCPUs (AMD EPYC, Intel Xeon).", "r²SCAN relaxation of the stack in our DFT code, 10 runs (379 atoms): 590 to 1,278 s each on 16 vCPUs (AMD EPYC, Intel Xeon)."]}